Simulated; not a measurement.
{"series": "P adatoms on metals' bcc (100) faces", "what_changes": "the substrate's metal", "about": "These values are gathered from the members' own records, and the series may have further members that aren't given here. A pair of members is compared in the methods that have both. The methods disagree on it if two put it in opposite orders, each by more than any stated margin, and it's otherwise too close to tell if one is within that margin. Signs are counted likewise. A percentage is null where the mean size is within the margin. Agreement between methods doesn't show that they're right.", "quantities": [{"quantity": "barrier for hopping, in the easiest direction, in eV", "methods_and_checks": ["Plane-wave PAW in the DFT code. Sites and paths were searched on a learned potential that was corrected to each member's first method, and were converged in every semilocal one, while any hybrid's values are single points. A barrier for hopping is the highest saddle on the lowest route that was found from the adatom's lowest site to a copy of it, less that site's energy. On flat faces, mostly of metals, r²SCAN+rVV10's barriers have a median error of 26% against 87 measurements, which misses our mark of 20%."], "members": [{"member": "Fe(100)", "RPBE": 1.161, "r²SCAN+rVV10": 1.602}, {"member": "Nb(100)", "note": "Its own record lists a doubt.", "r²SCAN+rVV10": 2.158, "PBEsol": 2.058, "RPBE": 2.018}, {"member": "Mo(100)", "note": "Its own record lists a doubt.", "PBEsol": 1.698, "r²SCAN+rVV10": 1.807, "RPBE": 1.658}, {"member": "W(100)", "note": "Its own record lists a doubt.", "r²SCAN+rVV10": 1.912, "PBEsol": 1.922, "RPBE": 1.672}], "agreement": {"margin": 0.02, "r²SCAN+rVV10 against RPBE": {"on_each_member's_sign": {"agree": 4, "disagree": 0}, "on_each_pair's_order": {"agree": 5, "disagree": 0, "too_close_to_tell": 1}, "mean_difference": 0.243, "mean_absolute_difference_as_percent_of_the_mean_size": 14.9, "mean_absolute_difference_in_changes_between_members_as_percent_of_their_mean_size": 38.5}, "PBEsol against RPBE": {"on_each_member's_sign": {"agree": 3, "disagree": 0}, "on_each_pair's_order": {"agree": 2, "disagree": 0, "too_close_to_tell": 1}, "mean_difference": 0.11, "mean_absolute_difference_as_percent_of_the_mean_size": 6.2, "mean_absolute_difference_in_changes_between_members_as_percent_of_their_mean_size": 58.3}}}, {"quantity": "adsorption energy, in eV", "methods_and_checks": ["Plane-wave PAW in the DFT code. Sites and paths were searched on a learned potential that was corrected to each member's first method, and were converged in every semilocal one, while any hybrid's values are single points. An adsorption energy is from the clean slab and the free atom, and is negative where the atom binds. Against 26 measured adsorption energies of metal atoms, nearly all on metals, r²SCAN+rVV10's median error is 26% (0.53 eV; always guessing the measured median gives 15%), and it binds too strongly in 21. That misses our mark of 10%."], "members": [{"member": "Fe(100)", "RPBE": -5.314, "r²SCAN+rVV10": -5.927}, {"member": "Nb(100)", "note": "Its own record lists a doubt.", "r²SCAN+rVV10": -7.374, "PBEsol": -7.556, "RPBE": -6.614}, {"member": "Mo(100)", "note": "Its own record lists a doubt.", "PBEsol": -7.41, "r²SCAN+rVV10": -7.013, "RPBE": -6.36}, {"member": "W(100)", "note": "Its own record lists a doubt.", "r²SCAN+rVV10": -7.179, "PBEsol": -7.359, "RPBE": -6.344}], "agreement": {"margin": 0.02, "all methods": {"on_each_member's_sign": {"agree": 4, "disagree": 0}, "on_each_pair's_order": {"agree": 5, "disagree": 1}}, "r²SCAN+rVV10 against RPBE": {"on_each_member's_sign": {"agree": 4, "disagree": 0}, "on_each_pair's_order": {"agree": 5, "disagree": 0, "too_close_to_tell": 1}, "mean_difference": -0.715, "mean_absolute_difference_as_percent_of_the_mean_size": 11.6, "mean_absolute_difference_in_changes_between_members_as_percent_of_their_mean_size": 19.7}, "PBEsol against RPBE": {"on_each_member's_sign": {"agree": 3, "disagree": 0}, "on_each_pair's_order": {"agree": 2, "disagree": 0, "too_close_to_tell": 1}, "mean_difference": -1.0, "mean_absolute_difference_as_percent_of_the_mean_size": 15.6, "mean_absolute_difference_in_changes_between_members_as_percent_of_their_mean_size": 40.0}}}]}